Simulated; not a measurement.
{"formula": "TaW7", "space_group": "P4/mmm", "property": "phonon spectrum", "method": {"name": "harmonic phonons by finite displacements in r²SCAN", "program": "The DFT code for the forces and phonopy 4.13 for the interpolation, with our own scripts for the force constants and sums", "known_error": "In our tests on crystals that r²SCAN makes metals without moments, the entropy at 298 K was typically 2% from the measured one and at worst 13% too low (13 crystals), the highest optical frequency at Γ, without any longitudinal shift, typically 4% and at worst 14% (14), and the zone's boundary wasn't tested."}, "notes": ["The force constants are from frozen waves at 8 distinct wavevectors, on a superlattice that is at least 12 Å across.", "The electrons are smeared by 0.15 eV, which weakens any anomaly that comes from the Fermi surface.", "The sums over the modes are given whether or not the crystal survives to each temperature, and leave out anharmonicity, thermal expansion and the electrons' part.", "The k-points can move a metal's low modes far: in our tests a denser mesh raised one by half in one metal, and made a large imaginary one real in another.", "An instability that the Fermi surface causes between the calculated wavevectors could be missed, as could a weak one to a uniform strain.", "The Debye temperature is that of a Debye spectrum with the same mean frequency, and can lie far from the usual one, which rests on the sound waves.", "The dispersion's lines are in the reciprocal axes of the conventional cell, and run from Γ up to the wave that doubles the primitive cell. A point with * is interpolated, which is least sure for the lowest branches, and can make a real mode imaginary.", "The values leave out spin–orbit coupling."], "structure": {"cell": {"a": 4.498, "c": 6.374}, "sites": [["Ta", "1a", 0, 0, 0], ["W", "1b", 0, 0, 0.5], ["W", "1c", 0.5, 0.5, 0], ["W", "1d", 0.5, 0.5, 0.5], ["W", "4i", 0, 0.5, 0.2524]], "relaxed_in": "r²SCAN", "starting_structure": "a calculated one from the Open Quantum Materials Database"}, "values": {"has_imaginary_modes": false, "highest_frequency_cm-1": 224, "optical_frequencies_at_gamma_cm-1": [131, 131, 135, 135, 145, 148, 154, 154, 178, 179, 180, 180, 182, 182, 199, 199, 202, 203, 206, 222, 222], "frequencies_at_zone_boundary_cm-1": {"Z": [70, 70, 73, 73, 126, 133, 162, 162, 163, 163, 166, 166, 171, 172, 172, 173, 175, 180, 204, 204, 210, 210, 213, 217], "X": [99, 101, 106, 106, 151, 152, 155, 157, 159, 164, 165, 166, 167, 168, 171, 173, 188, 189, 196, 196, 203, 205, 206, 216], "R": [126, 128, 128, 129, 129, 129, 129, 130, 174, 175, 176, 178, 180, 180, 184, 186, 191, 192, 194, 194, 195, 198, 203, 206], "M": [130, 130, 130, 131, 133, 135, 135, 137, 138, 146, 146, 153, 155, 155, 155, 161, 202, 204, 207, 207, 216, 221, 221, 224], "A": [138, 139, 139, 139, 139, 139, 144, 146, 148, 151, 153, 153, 153, 154, 154, 157, 207, 209, 210, 212, 212, 213, 213, 218]}, "dispersion_cm-1": {"(ζ, 0, 0)": {"ζ = 0": [0, 0, 0, 131, 131, 135, 135, 145, 148, 154, 154, 178, 179, 180, 180, 182, 182, 199, 199, 202, 203, 206, 222, 222], "ζ = 1/8*": [22, 29, 46, 132, 134, 136, 139, 143, 149, 150, 159, 172, 173, 181, 182, 188, 188, 197, 198, 199, 203, 207, 218, 222], "ζ = 1/4*": [48, 58, 91, 132, 138, 139, 141, 144, 148, 154, 166, 167, 170, 180, 182, 184, 192, 195, 196, 198, 202, 207, 210, 222], "ζ = 3/8*": [75, 84, 119, 124, 131, 145, 147, 156, 158, 158, 160, 162, 174, 176, 178, 181, 188, 191, 196, 197, 202, 204, 206, 219], "ζ = 1/2": [99, 101, 106, 106, 151, 152, 155, 157, 159, 164, 165, 166, 167, 168, 171, 173, 188, 189, 196, 196, 203, 205, 206, 216]}, "(ζ, ζ, 0)": {"ζ = 0": [0, 0, 0, 131, 131, 135, 135, 145, 148, 154, 154, 178, 179, 180, 180, 182, 182, 199, 199, 202, 203, 206, 222, 222], "ζ = 1/8*": [32, 33, 70, 134, 137, 138, 140, 144, 148, 154, 155, 169, 170, 180, 182, 188, 190, 194, 195, 203, 205, 208, 219, 219], "ζ = 1/4": [71, 72, 130, 140, 140, 140, 146, 149, 150, 150, 152, 161, 162, 167, 168, 174, 178, 205, 206, 207, 211, 213, 214, 217], "ζ = 3/8*": [107, 109, 134, 137, 138, 140, 144, 144, 147, 150, 152, 155, 156, 157, 159, 166, 176, 205, 208, 213, 217, 217, 218, 221], "ζ = 1/2": [130, 130, 130, 131, 133, 135, 135, 137, 138, 146, 146, 153, 155, 155, 155, 161, 202, 204, 207, 207, 216, 221, 221, 224]}, "(0, 0, ζ)": {"ζ = 0": [0, 0, 0, 131, 131, 135, 135, 145, 148, 154, 154, 178, 179, 180, 180, 182, 182, 199, 199, 202, 203, 206, 222, 222], "ζ = 1/8*": [16, 16, 35, 122, 122, 142, 142, 148, 151, 155, 155, 175, 175, 179, 180, 187, 187, 192, 197, 197, 204, 212, 221, 221], "ζ = 1/4*": [34, 34, 69, 108, 108, 150, 150, 157, 157, 157, 159, 171, 171, 174, 180, 181, 189, 189, 195, 195, 207, 217, 218, 218], "ζ = 3/8*": [52, 52, 91, 91, 101, 155, 158, 158, 159, 159, 166, 167, 167, 167, 178, 180, 180, 181, 200, 200, 211, 214, 214, 218], "ζ = 1/2": [70, 70, 73, 73, 126, 133, 162, 162, 163, 163, 166, 166, 171, 172, 172, 173, 175, 180, 204, 204, 210, 210, 213, 217]}}, "density_of_states": {"bin_width_cm-1": 20, "percent_of_modes": [0, 0, 1, 2, 3, 5, 10, 20, 23, 15, 19, 1]}, "mean_frequency_cm-1": 164, "mean_frequency_by_element_cm-1": {"Ta": 169, "W": 164}, "debye_temperature_of_the_mean_frequency_K": 315, "widest_gap_cm-1": 0, "zero_point_energy_meV_per_atom": 30.6, "vibrational_free_energy_meV_per_atom": {"50 K": 30, "100 K": 27, "200 K": 10, "298 K": -18, "600 K": -148, "1000 K": -380}, "vibrational_entropy_J_per_K_mol_atoms": {"50 K": 2.0, "100 K": 9.5, "200 K": 23.0, "298 K": 32.2, "600 K": 49.1, "1000 K": 61.8}, "isochoric_heat_capacity_J_per_K_mol_atoms": {"50 K": 5.7, "100 K": 15.9, "200 K": 22.1, "298 K": 23.6, "600 K": 24.6, "1000 K": 24.8}, "isochoric_specific_heat_at_298_K_J_per_g_K": 0.129, "mean_on_site_force_constant_N_per_m": {"Ta": 321, "W": 305}, "rms_displacement_along_one_axis_at_298_K_Å": {"Ta": 0.046, "W": 0.046}, "rms_displacement_along_one_axis_at_0_K_Å": {"Ta": 0.025, "W": 0.025}, "rms_displacement_by_axis_at_298_K_Å": {"Ta": {"c": 0.046, "perpendicular to c": 0.046}, "W": {"c": 0.046, "perpendicular to c": 0.046}}}, "ground_state": {"method": "r²SCAN", "program": "dft", "energy_above_hull_meV_per_atom": 2, "magnetic_order": "none"}, "notes_on_the_results": {"notes": ["The zone's boundary is listed only where a wave doubles the cell. The softest mode there has 100% of its kinetic energy on W, and moves the atoms mostly perpendicular to c. W moves furthest.", "The spectrum has no gap wider than 6 cm⁻¹."]}, "run_times": {"this_property": ["r²SCAN single point, 11 runs: from 13 s (8 atoms, 768 k-points) to 4.5 min (16 atoms, 384 k-points) on 4 vCPUs, summing to 18 min.", "r²SCAN single point, 22 runs: from 13 s (8 atoms, 768 k-points) to 4.1 min (32 atoms, 192 k-points) on 16 vCPUs, summing to 34 min.", "r²SCAN single point, 2 runs (16 atoms, 384 k-points): 4 s each on one H100 GPU.", "phonopy, phonon spectrum and thermal properties from given force constants (8 atoms): 1 s on 4 vCPUs (AMD EPYC).", "phonopy, phonon density of states from given force constants (8 atoms): 1 s on 4 vCPUs (AMD EPYC).", "phonopy, phonon dispersion from given force constants (8 atoms): 1 s on 4 vCPUs (AMD EPYC).", "Together these used 10 vCPU-hours and 9 s of an H100."]}}